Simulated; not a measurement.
{"formula": "MgB2C2", "space_group": "Cmce", "property": "Bader charges", "method": {"name": "r²SCAN, with Bader's analysis of the density", "program": "our DFT code", "known_error": "In our tests on over 100 crystals, our DFT code's and VASP's mean charges of an element differed by 0.01 e in the median, and by about 0.3 e at most, in perchlorates, where our DFT code's match a calculation with all the electrons."}, "notes": ["Sites are numbered by element in the order of the structure's list, and are given only where an element's atoms differ by 0.05 e or more.", "A Bader charge is not an oxidation state: in a salt it's usually smaller, and in an alloy it also counts how the atoms share the space.", "Our own script averages the atoms' charges, and gives any maximum of the density on a bond between two like atoms of a non-metal or metalloid to those atoms.", "The remaining notes are on the crystal's structure and ground state.", "The gap in r²SCAN is typically 20 to 30% too narrow, by our tests."], "values": {"mean_charges_e": {"Mg": 1.7, "B": 1.82, "C": -2.67}, "charges_of_unlike_sites_e": {"B1": 1.86, "B2": 1.75, "B3": 1.84, "C1": -2.65, "C2": -2.7, "C3": -2.67}, "mean_basin_volumes_Å3": {"Mg": 5.3, "B": 3.5, "C": 17.7}}, "structure": {"cell": {"a": 10.881, "b": 9.429, "c": 7.413}, "sites": [["Mg", "8d", 0.1523, 0, 0], ["Mg", "8f", 0, 0.221, 0.4893], ["B", "8e", 0.25, 0.0941, 0.25], ["B", "8f", 0, 0.0883, 0.2242], ["B", "16g", 0.1278, 0.1592, 0.7448], ["C", "8e", 0.25, 0.4267, 0.25], ["C", "8f", 0, 0.0795, 0.7696], ["C", "16g", 0.1245, 0.1746, 0.2238]], "relaxed_in": "r²SCAN", "starting_structure": "a calculated one from the Materials Project"}, "ground_state": {"method": "r²SCAN", "program": "our DFT code", "energy_above_hull_meV_per_atom": 0, "magnetic_order": "none"}, "run_times": {"this_property": ["Our DFT code, r²SCAN single point with Bader charges (40 atoms, 96 k-points): 19 s on 16 vCPUs (AMD EPYC)."]}}